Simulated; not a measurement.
{"formula": "ScPdB4", "space_group": "Pbam", "property": "optical response and colour of a metal", "method": {"name": "r²SCAN", "program": "dft", "known_error": "In our tests on 21 metals, its reflectance near 633 nm missed the measured one by 4 percentage points in the median, but by 19 to 28 in copper, TiN and AuAl₂, and in an earlier test by 38 in VN."}, "notes": ["The spectrum is that of independent particles, without local fields or spin–orbit coupling. The free electrons' damping isn't calculated, but taken as 0.1 eV. The transitions between bands are smeared by 0.1 eV, and their lifetimes, which would smooth peaks and dips, are left out.", "A reflectance is a flat surface's at normal incidence, and the colour is that of its mirror reflection in daylight. They and ε are means over polarisations. The film is free-standing and has that mean ε, and the sunlight is AM1.5G. The sphere is far smaller than the wavelength, and a value for a range is a mean over photon energy. The dip is the lowest clear local minimum from 390 to 750 nm, and its place is only rough.", "The lowest plasmon is taken as the first energy at which ε₁ rises through zero with an ε₂ under 2, or under 5 if that zero is sharp. The strongest peak of energy loss can lie far higher. Over 8 eV ε₁ often grazes zero, so the plasmon can be many eV wide, and another zero could have counted. Its energy hasn't been tested against measurement."], "structure": {"cell": {"a": 5.876, "b": 11.4, "c": 3.488}, "sites": [["Sc", "4g", 0.1276, 0.1489, 0], ["Pd", "4g", 0.139, 0.4047, 0], ["B", "4h", 0.0254, 0.6948, 0.5], ["B", "4h", 0.1191, 0.5505, 0.5], ["B", "4h", 0.132, 0.969, 0.5], ["B", "4h", 0.2019, 0.8131, 0.5]], "relaxed_in": "r²SCAN", "starting_structure": "a calculated one from the Alexandria database"}, "values": {"unscreened_plasma_energy_of_free_electrons_eV": 2.98, "least_unscreened_plasma_energy_over_polarisations_eV": 2.24, "polarisation_of_plasmon_and_onset": "along c", "lowest_plasmon_eV": 20.46, "interband_onset_eV": null, "reflectance_percent": {"450 nm": 42, "550 nm": 41, "633 nm": 43, "650 nm": 43}, "permittivity_at_633_nm": {"ε1": 4.7, "ε2": 13}, "dip_in_reflectance": {"wavelength_nm": 570, "reflectance_percent": 41}, "interband_ε2": {"0.5 eV": 72, "0.75 eV": 36, "1 eV": 27, "1.25 eV": 18, "1.5 eV": 14, "2 eV": 13, "3 eV": 14, "5 eV": 7.2}, "colour_CIELAB": {"L*": 70, "a*": 1, "b*": -2, "C*": 2}, "sunlight_absorbed_by_an_opaque_piece_percent": 50, "daylight_through_a_10_nm_film_percent": 32, "width_of_hyperbolic_range_eV": 0.0, "absorption_of_a_small_sphere_in_water_um2_per_um3": {"400 to 700 nm": 14, "700 to 1350 nm": 7.8}, "mean_interband_ε2_from_800_to_2500_nm": 29}, "ground_state": {"method": "r²SCAN", "program": "dft", "energy_above_hull_meV_per_atom": 83, "magnetic_order": "none"}, "notes_on_the_results": {"notes": ["The free electrons' plasma energy is 2.98 eV (2.8 along a, 2.2 along b and 3.7 along c). The plasmon is given for light polarised along c, where the crystal conducts best. That polarisation's ε₁ first rises through zero at 1.39 eV, but with an ε₂ of 15 that is too damped to count as a plasmon. The lowest zero that is sharp, or has little loss, is the plasmon at 20.46 eV.", "For light polarised along c, the ε₂ of the transitions between bands is already over 1 at 0.3 eV, the lowest energy that is looked at, so no onset is given. A clear window, in which it stays under 1 just above the plasmon, is looked for only where the plasmon lies under 5 eV.", "At 633 nm, depending on the polarisation, it reflects 41% along a, 42% along b and 45% along c, a contrast of 4 points.", "The absorption of a small sphere of it in water has no strong, clear peak between 0.5 and 5 eV, but rises to 56 μm² per μm³ by 5 eV. The sphere's plasmon needs ε₁ near −3.5 and a small ε₂.", "From 3.00 eV to 5.38 eV, ε₁ is negative for one polarisation and positive for another, and that is the widest of several such stretches. But to count as hyperbolic it has to be larger in size than ε₂ in both, and no such range is 0.05 eV wide. Within that stretch it comes nearest at 3.92 eV, where ε is 1.4 + 11i along a, 2.7 + 9.5i along b and −2.6 + 11i along c."]}, "run_times": {"this_property": ["r²SCAN single point with independent-particle optics (24 atoms, 252 k-points, 126-point k-mesh for the optics, 204 bands, k·p interpolation between the k-points): 26 s on 16 vCPUs (AMD EPYC)."]}}